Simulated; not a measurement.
{"formula": "CuHg2GaS4", "space_group": "I-4", "property": "surface energy and band edges", "of": {"face": "(1 0 1)", "terminations": ["half a plane of Hg, with S at 0.63 Å, Hg at 1.26 Å, S at 2.10 Å and Ga at 2.52 Å beneath it as cut", "half a plane of Hg, with S at 0.84 Å and Cu at 1.26 Å beneath it as cut"]}, "method": {"name": "r²SCAN on a slab", "program": "dft"}, "notes": ["Those differ slightly, which adds to the error of any difference between the runs, and can by itself fail a check.", "The cut leaves half of one plane on each side, and a face that ends in a whole plane can have very different values.", "The cut breaks 8.6 Hg–S (2.57 to 2.58 Å) and 2.9 Cu–S (2.29 Å) bonds per nm², for the two new faces together.", "The slab's two sides differ, so its energy and stress are their means, and any pair of numbers is in the order of the terminations.", "The slab is bare and stoichiometric. A learned potential (PET-OMat) chose its cut and starting positions, from which r²SCAN relaxed it, with its middle held.", "The values leave out spin–orbit coupling.", "The remaining notes are on the crystal's structure and ground state.", "r²SCAN puts Cu's and Ag's filled d levels too high, so such a compound's gap is typically 0.6 to 1.1 eV too narrow, and can close."], "caution": "Some of these results are doubtful; see the notes after them.", "values": {"mean_surface_energy_J_per_m2": null, "ionisation_energy_eV": null, "electron_affinity_eV": null}, "structure": {"cell": {"a": 5.661, "c": 10.972}, "sites": [["Cu", "2a", 0, 0, 0], ["Hg", "2b", 0, 0, 0.5], ["Hg", "2c", 0, 0.5, 0.25], ["Ga", "2d", 0, 0.5, 0.75], ["S", "8g", 0.2075, 0.2506, 0.8758]], "relaxed_in": "r²SCAN", "starting_structure": "a calculated one from the Alexandria database", "slab": {"atoms": 64, "thickness_A": 20.1, "surface_cell": {"a": 5.66, "b": 12.35, "gamma": 90.0}}}, "ground_state": {"method": "r²SCAN", "program": "dft", "energy_above_hull_meV_per_atom": 17, "magnetic_order": "none"}, "notes_on_the_results": {"notes": ["More than 3.5 Å below the face, neighbouring atoms move 0.7 Å against each other as the slab relaxes, so it may no longer be a piece of this crystal. So its figures are unreliable, and none is given as a value."], "on_the_method": {"known_error": "None applies, since it gives no value."}}, "run_times": {"this_property": ["The learned potential PET-OMat, first guess at the structure, which DFT may not use (8 atoms): 16 s on 4 vCPUs (AMD EPYC).", "The learned potential PET-OMat, screening and relaxations of candidate slabs, 3 runs (at most 128 atoms): from 44 s (1 face) to 3.9 min (14 faces) on 16 vCPUs, summing to 5.8 min.", "r²SCAN single point, 22 runs: from 18 s (16 atoms, 105 k-points) to 5.3 min (64 atoms, 48 k-points, cell with vacuum) on 16 vCPUs (AMD EPYC), summing to 44 min.", "r²SCAN single point, 4 runs: from 19 s (8 atoms, 225 k-points) to 61 s (16 atoms, 105 k-points) on 4 vCPUs (AMD EPYC), summing to 2.7 min.", "r²SCAN relaxation in a fixed cell, 10 runs (cell with vacuum): from 54 s (48 atoms, 8 k-points, 5 steps) to 5.0 min (64 atoms, 24 k-points, 7 steps) on 16 vCPUs (AMD EPYC), summing to 22 min.", "r²SCAN single point with band energies, 2 runs (cell with vacuum): 3.5 min (80 atoms, 12 k-points, bands at 14 k-points) and 3.7 min (72 atoms, 10 k-points, bands at 22 k-points) on 16 vCPUs (AMD EPYC).", "r²SCAN single point with band energies (8 atoms, 5×5×5 k-mesh, bands at 1 k-point): 10 s on 4 vCPUs (AMD EPYC).", "HSE06 single point (8 atoms, 5×5×5 k-mesh): 17 s on 16 vCPUs (AMD EPYC).", "HSE06 single point, 4 runs: from 44 s (8 atoms, 5×5×5 k-mesh) to 55 min (48 atoms, 6 k-points, cell with vacuum) on 16 vCPUs (AMD EPYC), summing to 2.5 h.", "HSE06 single point with band energies (8 atoms, 5×5×5 k-mesh, bands at 3 k-points): 38 s on 16 vCPUs (AMD EPYC).", "Together these used 62 vCPU-hours.", "These runs were for 5 cuts of its faces together."]}}